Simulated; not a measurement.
{"formula": "Ca5(PO4)3F", "space_group": "P6_3/m", "property": "relaxed structure and ground state", "method": {"name": "BLYP", "program": "dft", "in_general": "The crystal is relaxed with density functional theory in a plane-wave PAW code, using BLYP, a GGA functional, with spin. DFT starts from a learned potential's guess (PET-MAD or PET-OMat) where that lies near the starting structure, and from the starting structure too where the guess goes far. A few collinear magnetic orders are tried wherever a moment survives, and the relaxation keeps the starting symmetry unless such an order lowers it. All this is at 0 K, for perfectly ordered crystals, without zero-point energy, spin–orbit coupling, a Hubbard U or long-range dispersion forces."}, "values": {"volume_Å3_per_atom": 13.22, "density_g_per_cm3": 3.02, "formation_energy_eV_per_atom": -3.062, "band_gap_eV": 5.49, "least_direct_gap_eV": 5.53, "magnetic_order": "none"}, "structure": {"cell": {"a": 9.616, "c": 6.932}, "sites": [["Ca", "4f", "1/3", "2/3", 0.0021], ["Ca", "6h", -0.0031, 0.2436, 0.25], ["P", "6h", 0.3983, 0.3705, 0.25], ["O", "6h", 0.1563, 0.6685, 0.25], ["O", "6h", 0.5361, 0.1226, 0.25], ["O", "12i", 0.0814, 0.3402, 0.5697], ["F", "2a", 0, 0, 0.25]], "relaxed_in": "BLYP", "starting_structure": "a measured one from the Crystallography Open Database", "before_relaxation": {"space_group": "P6_3/m", "cell": {"a": 9.372, "c": 6.883}, "sites": [["Ca", "4f", "1/3", "2/3", 0.0011], ["Ca", "6h", 0.0071, 0.249, 0.25], ["P", "6h", 0.3984, 0.369, 0.25], ["O", "6h", 0.1575, 0.6731, 0.25], ["O", "6h", 0.5335, 0.1211, 0.25], ["O", "12i", 0.084, 0.3411, 0.5708], ["F", "2a", 0, 0, 0.25]]}}, "measured": ["Measured at an unlisted temperature: a = 9.372 Å and c = 6.883 Å (source paper unknown; COD 2104755). The relaxed volume is 6.0% larger. In the measured cell, the relaxed fractional coordinates put every atom within 0.09 Å of its measured place."], "notes_on_the_results": {"notes": ["Relaxed Ca₅(PO₄)₃F: space group P6_3/m, 42 atoms in the primitive cell, 13.22 Å³ per atom, 3.02 g/cm³", "Neighbours: Ca1 has 9 O (3 at 2.43, 3 at 2.49 and 3 at 2.89 Å). Ca2 has 1 F at 2.36 Å and 6 O (5 at 2.38 to 2.49 and 1 at 2.88 Å) [distorted CaFO₆ pentagonal bipyramid]. P has 4 O (1 at 1.55, 2 at 1.56 and 1 at 1.57 Å). O1 and O3 have 1 P at 1.55 to 1.56 Å and 3 Ca (2 at 2.38 to 2.49 and 1 at 2.88 to 2.89 Å). O2 has 1 P at 1.57 Å and 3 Ca (1 at 2.42 and 2 at 2.49 Å). F has 3 Ca at 2.36 Å. The shortest Ca–P distance is 3.08 Å and Ca–Ca 3.44 Å.", "Formation energy: −3.062 eV per atom, from fcc Ca (space group Fm-3m), black P (space group Cmce; measured enthalpies start from red P or else from white P, which lies higher), O₂ molecules and F₂ molecules.", "Magnetism: no moments survive from a start with parallel spins.", "Band gap (BLYP): 5.49 eV, indirect, from a point near k = (0.2, 0.13, 0) to Γ. At their nearest, the two edges' k-points lie 0.22 Å⁻¹ apart. The least direct gap is 5.53 eV, at Γ. Here k is in the reciprocal axes of the conventional cell."]}, "run_times": {"this_calculation": ["The learned potential PET-MAD, first guess at the structure, which DFT may not use (42 atoms): 18 s on 4 vCPUs (Intel Xeon).", "BLYP single point (42 atoms, 36 k-points, spin-polarised): 37 s on 4 vCPUs (Intel Xeon).", "BLYP single point (42 atoms, 96 k-points): 9 s on 16 vCPUs (AMD EPYC).", "BLYP relaxation (42 atoms, 36 k-points, 7 steps): 11 s on 16 vCPUs (AMD EPYC).", "BLYP single point with band energies, 2 runs (42 atoms, 36 k-points): 10 s (bands at 17 k-points) and 21 s (bands at 49 k-points) on 16 vCPUs.", "Together these used 17 vCPU-minutes."]}}